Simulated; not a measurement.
{"formula": "Hf2PbC", "space_group": "P6_3/mmc", "property": "plasma frequency and Fermi velocity", "method": {"name": "r²SCAN", "program": "The DFT code and BoltzTraP2 26.3.1", "known_error": "In our tests on 28 metals, its plasma frequencies missed the measured ones by 13% in the median and were mostly too high, most of all in the magnets Fe and FeSn, at 1.7 and 2.6 times the measured."}, "notes": ["BoltzTraP2 interpolated the bands from 14630 irreducible k-points. The sums over the Fermi surface are at 300 K, without spin–orbit coupling. The plasma frequency is Drude's, unscreened. All electrons are taken to have one mean free path λ, which isn't calculated. Correlations that make electrons heavier are left out."], "values": {"plasma_frequency_eV": 5.35, "rms_fermi_velocity_1e5_m_per_s": 7.29, "resistivity_times_mean_free_path_1e-16_ohm_m2": 13.2, "lowest_plasma_frequency_eV": 3.01, "highest_plasma_frequency_eV": 6.2, "resistivity_times_mean_free_path_along_best_axis_1e-16_ohm_m2": 9.94, "resistivity_times_mean_free_path_along_worst_axis_1e-16_ohm_m2": 38.9}, "structure": {"cell": {"a": 3.368, "c": 14.623}, "sites": [["Hf", "4f", "1/3", "2/3", 0.5816], ["Pb", "2c", "1/3", "2/3", 0.25], ["C", "2a", 0, 0, 0]], "relaxed_in": "r²SCAN", "starting_structure": "a calculated one from the Materials Project"}, "ground_state": {"method": "r²SCAN", "program": "dft", "energy_above_hull_meV_per_atom": 0, "magnetic_order": "none"}, "notes_on_the_results": {"notes": ["The plasma frequency is 6.20 eV in the ab plane and 3.01 along c, with a root mean square of 5.35. On their own k-mesh, these sums have 0.37 states per eV and atom at the Fermi level.", "The resistivity times λ is 9.94 × 10⁻¹⁶ Ω m² in the ab plane and 38.9 along c, with a harmonic mean of 13.2."]}, "run_times": {"this_property": ["r²SCAN single point with band energies, 2 runs (8 atoms, 432 k-points): 19 s (bands at 72 k-points) and 26 s (bands at 126 k-points) on 4 vCPUs (AMD EPYC).", "r²SCAN single point with band energies, 19 runs (8 atoms, 432 k-points): from 10 s (bands at 300 k-points) to 62 s (bands at 2,090 k-points) on 16 vCPUs, summing to 10 min.", "BoltzTraP2, band interpolation and Boltzmann transport, 5 runs (8 atoms): from 10 s (7 bands, 126 irreducible k-points) to 43 s (8 bands, 1,897 irreducible k-points) on 4 vCPUs (AMD EPYC), summing to 92 s.", "BoltzTraP2, band interpolation and Boltzmann transport, 2 runs (8 atoms, 8 bands): 3.1 min (5,330 irreducible k-points) and 39 min (14,630 irreducible k-points) on 32 vCPUs (Intel Xeon).", "Together these used 25 vCPU-hours."]}}